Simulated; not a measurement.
{"formula": "Cs2TlBr5", "space_group": "Pnma", "property": "surface energy and band edges", "of": {"face": "(1 0 0)", "termination": "half a plane of Cs, with Cs at 2.06 Å, 3 Br at 2.53 Å, 3 Br at 3.26 Å, half a plane of Cs at 3.47 Å and Tl at 3.69 Å beneath it as cut"}, "method": {"name": "r²SCAN+rVV10 on a slab, with HSE06 for the band edges that are marked so", "program": "dft", "known_error": "In our tests on ten faces, ionisation energies were on average 0.4 eV off in HSE06 and 0.8 in r²SCAN, and up to 1.1 and 1.7 too low (MgO), and seven faces' affinities 0.3 and 0.4 eV off on average, and up to 0.9 and 1.2; the surface energy is untested."}, "notes": ["The band edges are the crystal's own, and leave out the face's states in the gap.", "The cut isn't flat, but goes round some atoms.", "The cut breaks 15.4 Cs–Br (3.59 to 4.27 Å) bonds per nm², for the two new faces together.", "The slab is bare and stoichiometric. A learned potential (PET-OMat) chose its cut and starting positions, from which r²SCAN+rVV10 relaxed it, with its middle held. A reconstruction may have been missed.", "The remaining notes are on the crystal's structure and ground state.", "The gap of a halide in r²SCAN+rVV10 is typically 25 to 35% too narrow, by our tests."], "values": {"surface_energy_J_per_m2": 0.25, "ionisation_energy_eV": 4.78, "electron_affinity_eV": 3.35, "ionisation_energy_hse06_eV": 5.15, "electron_affinity_hse06_eV": 3.09, "gap_at_face_eV": 1.24, "filled_surface_states_above_valence_top_eV": 0.19, "tensile_surface_stress_averaged_over_directions_N_per_m": 0.0, "outer_atoms_move_out_from_slab_middle_A": {"Cs": -0.29}}, "structure": {"cell": {"a": 13.193, "b": 7.773, "c": 23.323}, "sites": [["Cs", "4c", 0.0346, 0.25, 0.2303], ["Cs", "4c", 0.2273, 0.25, 0.6877], ["Cs", "4c", 0.3799, 0.25, 0.4662], ["Cs", "4c", 0.3833, 0.25, 0.9015], ["Tl", "4c", 0.0565, 0.25, 0.8608], ["Tl", "4c", 0.3966, 0.25, 0.0889], ["Br", "4c", 0.0898, 0.25, 0.3848], ["Br", "4c", 0.1398, 0.25, 0.969], ["Br", "4c", 0.3047, 0.25, 0.1871], ["Br", "4c", 0.472, 0.25, 0.7555], ["Br", "8d", 0.0823, 0.5066, 0.1068], ["Br", "8d", 0.1348, 0.0347, 0.5356], ["Br", "8d", 0.1893, -0.0009, 0.8252]], "relaxed_in": "r²SCAN+rVV10", "starting_structure": "a measured one from the Crystallography Open Database", "slab": {"atoms": 128, "thickness_A": 26.4, "surface_cell": {"a": 7.77, "b": 23.32, "gamma": 90.0}}}, "ground_state": {"method": "r²SCAN+rVV10", "program": "dft", "energy_above_hull_meV_per_atom": 5, "magnetic_order": "none"}, "notes_on_the_results": {"notes": ["The values leave out spin–orbit coupling, which takes the crystal's gap from 1.43 to 1.38 eV, and can move both band edges.", "Another cut of this face gives 0.19 J/m²."]}, "run_times": {"this_property": ["The learned potential PET-OMat, first guess at the structure, which DFT may not use (64 atoms): 9 s on 4 vCPUs (Intel Xeon).", "The learned potential PET-OMat, screening and relaxations of candidate slabs, 4 runs: from 2.9 min (at most 128 atoms, 1 face) to 23 min (at most 128 atoms, 13 faces) on 16 vCPUs, summing to 37 min.", "r²SCAN+rVV10 relaxation in a fixed cell, 10 runs (cell with vacuum): from 55 s (64 atoms, 3 k-points, 7 steps) to 9.4 min (128 atoms, 10 k-points, 7 steps) on 16 vCPUs, summing to 30 min.", "r²SCAN+rVV10 single point, 15 runs: from 31 s (64 atoms, 2 k-points, cell with vacuum) to 9.4 min (128 atoms, 21 k-points, cell with vacuum) on 16 vCPUs, summing to 34 min.", "r²SCAN+rVV10 single point, 3 runs (64 atoms): from 25 s (12 k-points) to 37 s (24 k-points) on 16 vCPUs (AMD EPYC), summing to 95 s.", "r²SCAN+rVV10 single point (64 atoms, 6 k-points): 38 s on 4 vCPUs (Intel Xeon 6975P-C).", "r²SCAN+rVV10 single point with band energies, 7 runs: from 16 s (64 atoms, 6 k-points, bands at 1 k-point) to 15 min (128 atoms, 3 k-points, bands at 10 k-points, cell with vacuum) on 16 vCPUs, summing to 41 min.", "HSE06 single point (64 atoms, 4 k-points): 82 s on 32 vCPUs (AMD EPYC).", "HSE06 single point, 5 runs (64 atoms, cell with vacuum): from 2.6 min to 10 min (both of those: 2 k-points) on 16 vCPUs (Intel Xeon), summing to 25 min.", "r²SCAN+rVV10 relaxation in a fixed cell (64 atoms, 3 k-points, cell with vacuum, 7 steps): 6 s on one H100 GPU.", "Together these used 46 vCPU-hours and 6 s of an H100.", "These runs were for 5 cuts of its faces together."]}}